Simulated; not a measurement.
{"formula": "Y4As3", "space_group": "R-3m", "property": "optical response and colour of a metal", "method": {"name": "r²SCAN+rVV10", "program": "dft", "known_error": "In our tests on 21 metals, its reflectance near 633 nm missed the measured one by 4 percentage points in the median, but by 19 to 28 in copper, TiN and AuAl₂, and in an earlier test by 38 in VN."}, "notes": ["The spectrum is that of independent particles, without local fields or spin–orbit coupling. The free electrons' damping isn't calculated, but taken as 0.1 eV. The transitions between bands are smeared by 0.1 eV, and their lifetimes, which would smooth peaks and dips, are left out.", "Local fields would change ε most for light polarised perpendicular to its layers."], "caution": "Some of these results are doubtful; see the notes after them.", "structure": {"cell": {"a": 4.064, "c": 39.206}, "sites": [["Y", "6c", 0, 0, 0.1265], ["Y", "6c", 0, 0, 0.2913], ["As", "3a", 0, 0, 0], ["As", "6c", 0, 0, 0.4196]], "relaxed_in": "r²SCAN+rVV10", "starting_structure": "a calculated one from the Open Quantum Materials Database"}, "values": {"unscreened_plasma_energy_of_free_electrons_eV": null, "reflectance_percent": null, "colour_CIELAB": null}, "ground_state": {"method": "r²SCAN+rVV10", "program": "dft", "energy_above_hull_meV_per_atom": 51, "magnetic_order": "antiferromagnetic"}, "notes_on_the_results": {"notes": ["The DFT code's run for the spectrum lost most of the crystal's weak moments, so these figures aren't those of its magnetic state. They aren't given as values.", "The free electrons' plasma energy is 2.13 eV (2.4 across c and 1.5 along c). The plasmon is given for light polarised across c, where the crystal conducts best. That polarisation's ε₁ first rises through zero at 1.03 eV, but with an ε₂ of 7.7 that is too damped to count as a plasmon. The lowest zero that is sharp, or has little loss, is the plasmon at 15.92 eV.", "The transitions between bands give a mean ε₂ of 35 at 0.5 eV, 11 at 1 eV, 6.6 at 2 eV, 8.5 at 3 eV and 8.3 at 5 eV. Up to 8 eV, it has a local peak of 9.2 at 4.2 eV. For light polarised across c, their ε₂ is already over 1 at 0.3 eV, the lowest energy that is looked at, so no onset is given. A clear window, in which it stays under 1 just above the plasmon, is looked for only where the plasmon lies under 5 eV.", "At 633 nm (1.96 eV) the mean ε is 7.3 + 6.4i, which carries no surface plasmon at this wavelength, so that the quality −ε₁/ε₂ counts as 0, and a flat surface reflects 29%, as a mean over polarisations. By axis it reflects 32% across c and 23% along c, a contrast of 9 points.", "It reflects 34% at 450 nm, 33% at 550 nm and 28% at 650 nm, with a dip to 28% at 674 nm. In daylight that is a lightness L* of 64, with a* = −3 (red is positive and green negative) and b* = −2 (yellow is positive and blue negative), for a chroma of 3.", "An opaque piece absorbs 63% of sunlight (AM1.5G), and a free film 10 nm thick, with its ε averaged over directions, would pass 46% of daylight.", "A sphere of it in water, far smaller than the wavelength, has a cross-section for absorption, in μm² for each μm³, of 13 from 400 to 700 nm and 9.7 from 700 to 1350 nm, as means over photon energy. Between 0.5 and 5 eV its most prominent peak is at 1.62 eV, where it is 12 and ε is −1.2 + 6.0i for the polarisation that absorbs most. By 5 eV it has risen further, to 48. The sphere's plasmon needs ε₁ near −3.5 and a small ε₂.", "From 800 to 2500 nm the transitions between bands give a mean ε₂ of 13. Within that range their ε₂ is 35 at 0.5 eV, 16 at 0.75 eV, 11 at 1 eV, 8.9 at 1.25 eV and 6.6 at 1.5 eV.", "From 5.71 eV to 6.18 eV, ε₁ is negative for one polarisation and positive for another, and that is the widest of several such stretches. But to count as hyperbolic it has to be larger in size than ε₂ in both, and no such range is 0.05 eV wide. Within that stretch it comes nearest at 5.82 eV, where ε is 0.36 + 7.2i across c and −0.44 + 8.2i along c.", "The remaining notes are on the crystal's structure and ground state.", "Only some starts reach its moments, and DFT often gives such a metal moments that the real one lacks, so this one's may not be real."]}, "run_times": {"this_property": ["r²SCAN+rVV10 single point with independent-particle optics (7 atoms, 432 k-points, 72 empty bands, k·p interpolation between the k-points, spin-polarised): 8.6 min on 16 vCPUs (Intel Xeon)."]}}